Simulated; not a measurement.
{"formula": "Sn2P2S6", "space_group": "P2_1/c", "property": "lattice thermal conductivity", "of": {"temperature_K": 300}, "method": {"name": "the phonons' Boltzmann equation with three-phonon, four-phonon and isotope scattering, and wave-like tunnelling between branches, on forces from r²SCAN", "program": "The DFT code, phono3py 4.13 and FourPhonon 1.3, with our own scripts for the force constants", "known_error": "In our test of r²SCAN near 300 K on 7 crystals with such strongly damped phonons, it was typically a factor of 1.4 from the measured value, and mostly too low."}, "notes": ["The crystal is taken as perfectly ordered, and any mixing of its elements on one kind of site, as in a solid solution, would usually lower the conductivity, and greatly if their masses differ widely.", "The conductivity is a mean over directions, for the perfect lattice as it is at 0 K, whether or not that survives to this temperature.", "The force constants were fitted to the forces in 70 randomly displaced supercells, with Born charges found by perturbation theory with r²SCAN.", "The strongest bonds set the cubic forces' share, which says little of a loosely held atom.", "The carriers' medians are weighted by the heat that each mode carries, and that of the free path needn't be the product of the other two. These medians follow whichever modes still carry the heat, so more scattering can raise them.", "Branches are counted from the lowest at each wavevector.", "The phonons' mesh has 315 wavevectors, and a listed mode's share of the heat is that of all its equivalent wavevectors together. The modes nearest Γ also stand for the longer waves that the mesh misses, so their shares, and those of the lowest frequencies, depend on the mesh. The four-phonon rates are sampled at random, so the lifetime and share of a mode that is scattered mostly that way can be far off.", "Tunnelling between branches is in the conductivity, and is left out of the shares of the heat and of the medians.", "The grains' walls are taken to scatter every phonon. The values by axis within one grain have the bulk crystal's tunnelling.", "An element's sites are numbered in the order in which the structure lists them.", "Wavevectors q are in the reciprocal axes of the conventional cell.", "The values leave out spin–orbit coupling.", "The remaining notes are on the crystal's structure and ground state.", "A real form can lie above another if it is made at high pressure or temperature. DFT can also misrank two forms, as r²SCAN puts rutile above anatase, and hcp Co above bcc.", "The gap in r²SCAN is typically 20 to 30% too narrow, by our tests."], "caution": "Some of these results are doubtful; see the notes after them.", "structure": {"cell": {"a": 6.575, "b": 7.657, "c": 11.508, "beta": 123.83}, "sites": [["Sn", "4e", 0.2397, 0.1491, 0.2832], ["P", "4e", 0.1243, 0.605, 0.0711], ["S", "4e", 0.097, 0.2024, 0.94], ["S", "4e", 0.2986, 0.6871, 0.9792], ["S", "4e", 0.3538, 0.0008, 0.7625]], "relaxed_in": "r²SCAN", "starting_structure": "a calculated one from the Materials Project"}, "values": {"conductivity_W_per_m_K": 0.49, "conductivity_by_axis_W_per_m_K": {"a": 0.63, "b": 0.39, "c": 0.51}, "principal_conductivities_W_per_m_K": [0.39, 0.43, 0.63], "isotopically_pure_conductivity_W_per_m_K": 0.49, "conductivity_in_100_nm_grains_W_per_m_K": 0.44, "conductivity_by_axis_within_one_100_nm_grain_W_per_m_K": {"a": 0.59, "b": 0.34, "c": 0.47}, "frequency_below_which_heat_is_carried_in_100_nm_grains_cm-1": {"50%": 30, "90%": 156}, "percent_of_heat_by_the_lowest_three_branches_in_100_nm_grains": 55, "lattice_thermal_diffusivity_mm2_per_s": 0.32, "isochoric_heat_capacity_MJ_per_m3_K": 1.5, "heat_carriers": {"median_free_path_nm": 6.8, "median_speed_km_per_s": 1.6, "median_lifetime_ps": 3.4, "percent_of_heat_capacity_that_carries_half_the_heat": 0.57}, "frequency_below_which_heat_is_carried_cm-1": {"50%": 26, "90%": 142}, "percent_of_heat_by_frequency_cm-1": {"0 to 25": 45, "25 to 50": 23, "50 to 75": 12, "75 to 100": 6, "100 to 125": 3, "125 to 150": 3, "150 to 175": 1, "175 to 200": 1, "200 to 225": 2, "225 to 250": 1, "over 250": 5}, "percent_of_heat_by_branch": {"1": 26, "2": 21, "3": 14, "4": 3, "5": 2, "6": 2, "7 to 60": 32}, "modes_that_carry_the_most_heat": [{"branch": 1, "at": "q = (0, 1/7, 0)", "equivalent_wavevectors": 2, "frequency_cm-1": 12, "speed_km_per_s": 1.9, "lifetime_ps": 42, "percent_of_heat": 4.7}, {"branch": 1, "at": "q = (1/9, 1/7, −1/5)", "equivalent_wavevectors": 4, "frequency_cm-1": 16, "speed_km_per_s": 2.1, "lifetime_ps": 12, "percent_of_heat": 3.0}, {"branch": 3, "at": "q = (0, 0, 1/5)", "equivalent_wavevectors": 2, "frequency_cm-1": 21, "speed_km_per_s": 2.8, "lifetime_ps": 11, "percent_of_heat": 2.9}, {"branch": 2, "at": "q = (1/9, 1/7, −1/5)", "equivalent_wavevectors": 4, "frequency_cm-1": 20, "speed_km_per_s": 2.1, "lifetime_ps": 10, "percent_of_heat": 2.6}, {"branch": 3, "at": "q = (0, 1/7, 0)", "equivalent_wavevectors": 2, "frequency_cm-1": 16, "speed_km_per_s": 2.3, "lifetime_ps": 14, "percent_of_heat": 2.5}, {"branch": 3, "at": "q = (1/9, 0, −1/5)", "equivalent_wavevectors": 2, "frequency_cm-1": 25, "speed_km_per_s": 3.5, "lifetime_ps": 6.2, "percent_of_heat": 2.5}, {"branch": 1, "at": "q = (1/9, 0, −1/5)", "equivalent_wavevectors": 2, "frequency_cm-1": 13, "speed_km_per_s": 2.0, "lifetime_ps": 18, "percent_of_heat": 2.3}, {"branch": 2, "at": "q = (0, 1/7, 0)", "equivalent_wavevectors": 2, "frequency_cm-1": 14, "speed_km_per_s": 2.0, "lifetime_ps": 16, "percent_of_heat": 2.3}], "heat_capacity_weighted_anharmonic_linewidth_percent_of_frequency": 6.7, "cubic_forces_at_classical_thermal_displacements_percent_of_harmonic": 17, "four_phonon_percent_of_heat_carrying_phonons_scattering": 24, "tunnelling_percent_of_conductivity": 38}, "measured": ["Measured on Sn2P2S6 (Pc): thermal conductivity 0.5 W/(m K) (single crystal, 298 K, component along Cartesian axis 1)."], "ground_state": {"method": "r²SCAN", "program": "dft", "energy_above_hull_meV_per_atom": 7, "magnetic_order": "none"}, "notes_on_the_results": {"notes": ["The direction of the lowest principal value lies along b.", "The conductivity would be 30% higher without four-phonon scattering, and unchanged in the relaxation-time approximation.", "Our own correction for the longest sound waves, which phono3py's mesh samples poorly, gives 11% of the conductivity.", "Tunnelling isn't calculated again for the mean values without four-phonon scattering, with one isotope of each element and in grains, but is held at 0.19 W/(m K).", "By the fitted force constants, the lowest optical mode at Γ is 39 cm⁻¹, with 93% of its kinetic energy on Sn; and the lowest mode of the waves that double the cell, at q = (0, 1/2, 1/2), is 26 cm⁻¹, with 67% of its kinetic energy on Sn and 25% on S (10% on S2). Under 40 cm⁻¹ the fit can be off by tens of cm⁻¹, and can hide a weak instability.", "At 300 K its phonons are strongly damped. Heat then also shifts their frequencies, which is left out, and can change the value by a third or more.", "A separate calculation of its harmonic spectrum, by frozen waves, found no imaginary mode at its own wavevectors.", "The remaining notes are on the crystal's structure and ground state.", "The crystal lies 7 meV per atom above another structure of this formula, a measured one (COD 7222638) in space group Pc."]}, "run_times": {"this_property": ["Drawing of randomly displaced supercells: 2 s on 4 vCPUs (Intel Xeon).", "r²SCAN single point, 74 runs: from 11 s (60 atoms, 2×2×2 k-mesh) to 43 s (100 atoms, 9 k-points) on 16 vCPUs (AMD EPYC), summing to 26 min.", "r²SCAN DFPT permittivity and Born charges with their ground state (20 atoms, 36 k-points, further k-points of its own for the field's response): 47 s on 16 vCPUs (AMD EPYC).", "phono3py and FourPhonon, phonon Boltzmann transport with three-phonon scattering and randomly sampled four-phonon processes, after a fit of force constants to given forces (20 atoms, 315 three-phonon q-points): 4.3 min on 16 vCPUs (Intel Xeon).", "Together these used 8.4 vCPU-hours."]}}